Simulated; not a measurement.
{"formula": "Zr4SiSb7", "space_group": "Pm", "property": "Mössbauer parameters", "of": {"nucleus": "121Sb"}, "method": {"name": "r²SCAN", "program": "dft", "known_error": "In our tests its isomer shifts missed 16 measured ones by 0.5 mm/s on average, and its quadrupole couplings missed 83 measured ones of various elements, three of them Sb's, by 10% in the median."}, "notes": ["The parameters are for atoms at rest. Velocities are for the γ ray of 37.13 keV. The coupling is eQVzz, for the ground level's tabulated quadrupole moment Q of −543 mb (Stone, IAEA, INDC(NDS)-0833, 2021). A site's number counts its element's sites in the structure's order.", "The isomer shift is against InSb, from the density at the nucleus by a straight line that is fitted to the measured shifts of 16 sites. In our tests that line put InSb itself at +0.47 mm/s, and not at zero. How well it ranks similar crystals hasn't been tested.", "Spin–orbit coupling is left out, which can move the gradients at and beside Sb. In our tests it moved some heavy elements' by next to nothing, and Bi's in Bi₂Se₃ by over half."], "values": {"sites": {"Sb1": {"isomer_shift_mm_per_s": 0.36, "quadrupole_coupling_mm_per_s": -6.05, "Vzz_1e21_V_per_m2": 13.8, "asymmetry": 0.36, "Vzz_axis": "at 56° to its shortest bond (to Zr)"}, "Sb2": {"isomer_shift_mm_per_s": 0.47, "quadrupole_coupling_mm_per_s": -3.21, "Vzz_1e21_V_per_m2": 7.32, "asymmetry": 0.65, "Vzz_axis": "at 46° to its shortest bond (to Zr)"}, "Sb3": {"isomer_shift_mm_per_s": -0.44, "quadrupole_coupling_mm_per_s": 13.42, "Vzz_1e21_V_per_m2": -30.6, "asymmetry": 0.16, "Vzz_axis": "at 87° to its shortest bond (to Sb)"}, "Sb4": {"isomer_shift_mm_per_s": 0.39, "quadrupole_coupling_mm_per_s": 10.9, "Vzz_1e21_V_per_m2": -24.9, "asymmetry": 0.1, "Vzz_axis": "at 87° to its shortest bond (to Si)"}, "Sb5": {"isomer_shift_mm_per_s": 0.42, "quadrupole_coupling_mm_per_s": -5.86, "Vzz_1e21_V_per_m2": 13.4, "asymmetry": 0.29, "Vzz_axis": "at 54° to its shortest bond (to Zr)"}, "Sb6": {"isomer_shift_mm_per_s": -0.55, "quadrupole_coupling_mm_per_s": 13.63, "Vzz_1e21_V_per_m2": -31.1, "asymmetry": 0.18, "Vzz_axis": "at 88° to its shortest bond (to Sb)"}, "Sb7": {"isomer_shift_mm_per_s": 0.67, "quadrupole_coupling_mm_per_s": 4.44, "Vzz_1e21_V_per_m2": -10.1, "asymmetry": 0.28, "Vzz_axis": "at 86° to its shortest bond (to Si)"}}, "mean_isomer_shift_mm_per_s": 0.19}, "structure": {"cell": {"a": 7.312, "b": 3.961, "c": 9.653, "beta": 90.64}, "sites": [["Zr", "1a", 0, 0, 0], ["Zr", "1a", 0.4893, 0, 0.1702], ["Zr", "1b", 0.016, 0.5, 0.5065], ["Zr", "1b", 0.5163, 0.5, 0.6833], ["Si", "1a", 0.389, 0, 0.8851], ["Sb", "1a", 0.3249, 0, 0.4914], ["Sb", "1a", 0.8313, 0, 0.6983], ["Sb", "1a", 0.8845, 0, 0.2937], ["Sb", "1b", 0.1502, 0.5, 0.8039], ["Sb", "1b", 0.183, 0.5, 0.191], ["Sb", "1b", 0.6208, 0.5, 0.3853], ["Sb", "1b", 0.6692, 0.5, 0.9793]], "relaxed_in": "r²SCAN", "starting_structure": "a guess, made by putting other elements into another crystal's structure, and relaxing or resizing it with learned potentials"}, "ground_state": {"method": "r²SCAN", "program": "dft", "energy_above_hull_meV_per_atom": 13, "magnetic_order": "none"}, "notes_on_the_results": {"notes": ["By Löwdin's projections, Sb3's valence shell holds 1.61 s and 3.36 p electrons, of which the p orbital along the axis of Vzz holds 1.33 electrons, and the two across it 1.02 each on average; Sb4's valence shell holds 1.55 s and 3.37 p electrons, of which the p orbital along the axis of Vzz holds 1.30 electrons, and the two across it 1.04 each on average; Sb6's valence shell holds 1.62 s and 3.35 p electrons, of which the p orbital along the axis of Vzz holds 1.33 electrons, and the two across it 1.01 each on average. These counts move charge from anions to cations, so they compare only between sites with like neighbours, and to about 0.03 electron. In our tests such counts followed large changes of a gradient, but not always those of about 10%. In a few test crystals an s electron was worth about −19 mm/s of shift, and a p electron +1."]}, "run_times": {"this_property": ["r²SCAN single point with electric field gradients, 2 runs (12 atoms): 22 s (320 k-points) and 57 s (702 k-points) on 16 vCPUs (AMD EPYC).", "r²SCAN single point (12 atoms, 320 k-points): 35 s on 16 vCPUs (AMD EPYC).", "Together these used 30 vCPU-minutes."]}}